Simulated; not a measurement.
{"formula": "ScTiZnAl", "space_group": "I-4m2", "property": "Bader charges", "method": {"name": "r²SCAN, with Bader's analysis of the density", "program": "our DFT code", "known_error": "In our tests on over 100 crystals, our DFT code's and VASP's mean charges of an element differed by 0.01 e in the median, and by about 0.3 e at most, in perchlorates, where our DFT code's match a calculation with all the electrons."}, "notes": ["A Bader charge is not an oxidation state: in a salt it's usually smaller, and in an alloy it also counts how the atoms share the space.", "Our own script averages the atoms' charges, and gives any maximum of the density on a bond between two like atoms of a non-metal or metalloid to those atoms.", "Electrons between the atoms, as in an electride, count as an atom's unless the density has a maximum there.", "The remaining notes are on the crystal's structure and ground state.", "r²SCAN can give a metal moments that are too large, or that the real one lacks, and can choose the wrong order."], "values": {"mean_charges_e": {"Sc": 1.33, "Ti": 0.82, "Zn": -1.2, "Al": -0.95}, "mean_basin_volumes_Å3": {"Sc": 11.7, "Ti": 14.0, "Zn": 21.4, "Al": 22.1}}, "structure": {"cell": {"a": 4.178, "c": 7.935}, "sites": [["Sc", "2a", 0, 0, 0], ["Ti", "2b", 0, 0, 0.5], ["Zn", "2c", 0, 0.5, 0.25], ["Al", "2d", 0, 0.5, 0.75]], "relaxed_in": "r²SCAN", "starting_structure": "a calculated one from the Open Quantum Materials Database"}, "ground_state": {"method": "r²SCAN", "program": "our DFT code", "energy_above_hull_meV_per_atom": 66, "magnetic_order": "antiferromagnetic"}, "notes_on_the_results": {"notes": ["The remaining notes are on the crystal's structure and ground state.", "The crystal's relaxation began in space group F-43m with 4 atoms in the primitive cell, and didn't keep that symmetry."]}, "run_times": {"this_property": ["Our DFT code, r²SCAN single point with Bader charges (16 atoms, 864 k-points, spin-polarised): 2.9 min on 16 vCPUs (Intel Xeon)."]}}